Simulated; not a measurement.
{"formula": "BiTeI", "space_group": "P3m1", "property": "Raman spectrum", "method": {"name": "harmonic modes at Γ, from force constants by displacements in r²SCAN+rVV10, and Born charges and Raman tensors by perturbation theory in r²SCAN, with Placzek's formula for a powder's areas at 532 nm and 300 K, off resonance", "program": "The DFT code, with our own scripts for the modes, their symmetries and their areas", "known_error": "In our tests on 40 insulators, half of 110 measured Raman lines were met within 1.4%, and nine in ten within 7%; the line of largest area was the one that is measured strongest in 8 of 10 crystals (whose spectra we took from memory), and no efficiency was set against a measured one."}, "notes": ["Strongest means of largest area. Widths aren't calculated, and a narrow line may stand taller.", "Only a few kinds of bond are examined in naming a mode's motion, so it may also stretch others.", "Polar modes are given at their transverse frequencies, with only the Raman area that is scattered within about 15 cm⁻¹ of those. Their longitudinal and oblique waves scatter at other frequencies, and are left out of the lines, the total and the shares.", "The vibrations are calculated without spin–orbit coupling, which can shift them with such heavy atoms.", "Stability away from Γ wasn't calculated.", "The remaining notes are on the crystal's structure and ground state.", "The ground state's two gaps alone don't show whether spin–orbit coupling has inverted the bands.", "Without spin–orbit coupling, the gap in r²SCAN+rVV10 of a compound of Pb, Bi or Po can be far wider than the real one, as it is in PbTe and Bi₂Te₃.", "With spin–orbit coupling a gap in r²SCAN+rVV10 is usually too narrow, unless the bands are inverted, so it needn't be nearer the real one than the gap without."], "caution": "Some of these results are doubtful; see the notes after them.", "structure": {"cell": {"a": 4.357, "c": 7.012}, "sites": [["Bi", "1a", 0, 0, 0], ["Te", "1b", "1/3", "2/3", 0.2426], ["I", "1c", "2/3", "1/3", 0.7005]], "relaxed_in": "r²SCAN+rVV10", "starting_structure": "a calculated one from the Materials Project"}, "values": {"lines_allowed_by_symmetry": 4, "strongest_line_cm-1": 109, "strongest_line_percent_of_area": 46, "strongest_line_efficiency_1e-9_per_cm_per_sr": 17000, "total_efficiency_1e-9_per_cm_per_sr": 36000, "lines": [{"frequency_cm-1": 61, "symmetry": "E", "area_percent_of_strongest": 14, "kinetic_energy_and_motion": "I 66%, Bi 34%"}, {"frequency_cm-1": 101, "symmetry": "A1", "area_percent_of_strongest": 92, "kinetic_energy_and_motion": "I 71%, Te 20%"}, {"frequency_cm-1": 109, "symmetry": "E", "area_percent_of_strongest": 100, "kinetic_energy_and_motion": "Te 72%, Bi 21%; stretches Bi–Te"}, {"frequency_cm-1": 153, "symmetry": "A1", "area_percent_of_strongest": 10, "kinetic_energy_and_motion": "Te 52%, Bi 46%; stretches Bi–Te"}], "optical_modes_by_where_symmetry_allows_them": {"Raman and infrared": "2A1 + 2E"}, "mean_electronic_permittivity": 10.47}, "measured": ["Measured: electronic permittivity 19 (in the basal plane)."], "ground_state": {"method": "r²SCAN+rVV10", "program": "dft", "energy_above_hull_meV_per_atom": 0, "magnetic_order": "none"}, "notes_on_the_results": {"notes": ["The line at 101 cm⁻¹ is 92% as strong as the strongest, so a small error could make them change places.", "With a least direct gap of only 1.50 eV in r²SCAN+rVV10, the Raman strengths are rough, and in our test a gap of 1.2 eV gave ZnO the wrong strongest line. They grow fast as a gap narrows, so any error in the gap shows in them, and a laser of 2.33 eV that is near the real gap, or above it, gives other strengths, by resonance."]}, "run_times": {"this_property": ["r²SCAN+rVV10 finite-difference Γ-point phonons with their ground state (3 atoms, 144 k-points): 51 s on 4 vCPUs (Intel Xeon Platinum 8259CL).", "r²SCAN DFPT permittivity and Born charges with their ground state (3 atoms, 144 k-points, 486-point k-mesh for the density and further k-points of its own for the field's response): 49 s on 4 vCPUs (AMD EPYC).", "r²SCAN DFPT Raman tensors and χ⁽²⁾ with their ground state (3 atoms, 144 k-points, 847-point k-mesh for the density and further k-points of its own for the field's response): 78 s on 16 vCPUs (AMD EPYC).", "Together these used 27 vCPU-minutes."]}}